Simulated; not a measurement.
{"formula": "Sr2ErGaS5", "space_group": "Cmc2_1", "property": "effective masses", "method": {"name": "r²SCAN without spin–orbit coupling or phonons, as the bare bands' conductivity masses, averaged over each edge's carriers at 300 K", "program": "Our DFT code and BoltzTraP2 26.3.1", "known_error": "We have no test with 4f electrons in the core, and in our tests against HSE06 with spin–orbit coupling, r²SCAN's mean masses were 8% off for the electrons of 12 semiconductors and 13% off for the holes of nine, which were mostly too light."}, "notes": ["A carrier's mass is the harmonic mean over directions.", "The distance to the next band is the least at one k-point, among the states within 0.1 eV of the edge.", "Real 4f levels, which are left out, can lie within the gap, and then take the place of a band edge.", "The remaining notes are on the crystal's structure and ground state.", "Er is calculated as trivalent, with its 4f electrons held in the core, so their moment and levels are left out. Its PAW file is pslibrary's, regenerated with an added f projector that was set by agreement with VASP.", "The gap in r²SCAN is usually too narrow, but the 4f levels that are left out, above all Pr's and Tb's, can really lie inside a wide gap, and make the real one narrower still."], "values": {"electron_mass_mₑ": 0.38, "electron_masses_by_direction_mₑ": {"along a": 0.19, "along c": 0.52, "along b": 1.6}, "electron_density_of_states_mass_mₑ": 0.49, "effective_density_of_conduction_states_at_300_K_per_cm3": 8.7e+18, "conduction_bottom_at": "Γ", "distance_to_the_next_conduction_band_eV": 0.25, "hole_mass_mₑ": 1.2, "hole_masses_by_direction_mₑ": {"along b": 0.55, "along a": 2.5, "along c": 3.1}, "hole_density_of_states_mass_mₑ": 1.5, "effective_density_of_valence_states_at_300_K_per_cm3": 4.6e+19, "valence_top_at": "Γ", "distance_to_the_next_valence_band_eV": 0.0}, "structure": {"cell": {"a": 3.923, "b": 17.711, "c": 12.343}, "sites": [["Sr", "4a", 0, 0.1163, 0], ["Sr", "4a", 0, 0.1269, 0.358], ["Er", "4a", 0, 0.2074, 0.655], ["Ga", "4a", 0, 0.4432, 0.2504], ["S", "4a", 0, 0.0452, 0.6466], ["S", "4a", 0, 0.2933, 0.0094], ["S", "4a", 0, 0.3177, 0.3087], ["S", "4a", 0, 0.3536, 0.6761], ["S", "4a", 0, 0.4979, 0.9086]], "relaxed_in": "r²SCAN", "starting_structure": "a calculated one from the Alexandria database"}, "ground_state": {"method": "r²SCAN", "program": "our DFT code", "energy_above_hull_meV_per_atom": 17, "magnetic_order_without_4f_moments": "none"}, "run_times": {"this_property": ["Our DFT code, r²SCAN single point with band energies, 6 runs (18 atoms, 24 k-points): from 8 s (bands at 34 k-points) to 29 s (bands at 320 k-points) on 16 vCPUs (AMD EPYC), summing to 2.1 min.", "BoltzTraP2, band interpolation and Boltzmann transport (18 atoms, 11 bands, 458 irreducible k-points): 14 s on 4 vCPUs (AMD EPYC).", "Together these used 34 vCPU-minutes."]}}